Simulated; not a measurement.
{"formula": "Ti3Ni2Ga4", "space_group": "C2/m", "property": "magnetic ground state among collinear orders", "method": {"name": "r²SCAN", "program": "dft", "known_error": "On metals with no moment on V to Ni or in an f shell in our tests, it told rightly whether a magnet has a net moment or is an antiferromagnet in 4 of 7, gave moments to 7 of 18 that have no magnetic order, and made weak magnets' moments several times too large. Its competing phases and elements may have used any of our builds. Put on one zero, their energies agreed within 0.13 meV per atom in nine of ten, but about one magnetic run in fifty ended in another state."}, "notes": ["The moments are spins alone, and a site's is that within a sphere whose radius is about 0.4 of its atom's shortest bond.", "A label such as Ti1 counts that element's sites, in the structure's order.", "Moments that are too large can reverse the polarisation's sign, as they do in iron.", "In our tests r²SCAN made most magnetic metals' net moments too large, a few by over half. A weak moment can be several times too large, and even a large one may not be real."], "caution": "Some of these results are doubtful; see the notes after them.", "structure": {"cell": {"a": 9.211, "b": 4.17, "c": 7.746, "beta": 120.07}, "sites": [["Ti", "2a", 0, 0, 0], ["Ti", "4i", 0.3389, 0, 0.3291], ["Ni", "4i", 0.3918, 0, 0.723], ["Ga", "4i", 0.0848, 0, 0.4102], ["Ga", "4i", 0.3055, 0, 0.9629]], "relaxed_in": "r²SCAN", "starting_structure": "a calculated one from the Alexandria database"}, "values": {"magnetic_order": "ferromagnetic", "kind_of_order_is_decided_in_this_method": false, "net_moment_μB_per_formula_unit": 1.93, "magnetisation_T": 0.17, "site_moments_μB": {"Ti1": 0.41, "Ti2": 0.41, "Ni": 0.24}, "spin_polarisation_at_fermi_level_percent": -19, "list_of_orders": [{"order": "parallel spins", "energy_meV_per_magnetic_atom": 0}, {"order": "spins opposed in none of the Ti2–Ti2 pairs at 2.82 Å, all of the Ti1–Ti2 pairs at 4.10 Å and all of the Ti1–Ti1 pairs at 7.06 Å (0.1 μB on Ni)", "energy_meV_per_magnetic_atom": 2.1}, {"order": "spins opposed in none of the Ti2–Ti2 pairs at 2.82 Å, half of the Ti1–Ti2 pairs at 4.10 Å and half of the Ti1–Ti1 pairs at 7.06 Å (0.1 μB on Ni)", "energy_meV_per_magnetic_atom": 3.9}]}, "ground_state": {"method": "r²SCAN", "program": "dft", "energy_above_hull_meV_per_atom": 18}, "notes_on_the_results": {"notes": ["By their coarse meshes of k-points, the list's energies can be several meV off.", "The polarisation is averaged over about 0.1 eV, and is negative since it favours the minority spin.", "The magnetic order is undecided, since the lowest states are too close to rank with confidence. One of them has opposed spins and no net moment, and the values are for another. DFT often gives a metal weak moments that the real one lacks, so this one's may not be real.", "This is the lowest state found from 30 collinear starts. The list's distances and energies, per Ti or Ni atom, are from rougher runs with fewer k-points, on the structure relaxed from parallel spins. With the two compared states relaxed and with the full k-points, the best other state lies 1.6 meV per Ti or Ni atom higher. The list leaves out further states, from +6.2 up."]}}